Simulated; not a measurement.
{"formula": "Sr2Ca2Ni3C5", "space_group": "C2/m", "property": "optical response and colour of a metal", "method": {"name": "r²SCAN", "program": "dft", "known_error": "In our tests on 21 metals, its reflectance near 633 nm missed the measured one by 4 percentage points in the median, but by 19 to 28 in copper, TiN and AuAl₂, and in an earlier test by 38 in VN."}, "notes": ["The spectrum is that of independent particles, without local fields or spin–orbit coupling. The free electrons' damping isn't calculated, but taken as 0.1 eV. The transitions between bands are smeared by 0.1 eV, and their lifetimes, which would smooth peaks and dips, are left out.", "A reflectance is a flat surface's at normal incidence, and the colour is that of its mirror reflection in daylight. They and ε are means over polarisations. The film is free-standing and has that mean ε, and the sunlight is AM1.5G. The sphere is far smaller than the wavelength, and a value for a range is a mean over photon energy.", "The lowest plasmon is taken as the first energy at which ε₁ rises through zero with an ε₂ under 2, or under 5 if that zero is sharp. The strongest peak of energy loss can lie far higher. Over 8 eV ε₁ often grazes zero, so the plasmon can be many eV wide, and another zero could have counted. Its energy hasn't been tested against measurement."], "structure": {"cell": {"a": 11.267, "b": 3.815, "c": 10.061, "beta": 112.29}, "sites": [["Sr", "4i", 0.0934, 0, 0.3921], ["Ca", "4i", 0.2588, 0, 0.845], ["Ni", "2a", 0, 0, 0], ["Ni", "4i", 0.4502, 0, 0.151], ["C", "2b", 0, 0.5, 0], ["C", "4i", 0.3306, 0, 0.3802], ["C", "4i", 0.3906, 0, 0.2935]], "relaxed_in": "r²SCAN", "starting_structure": "a calculated one, made by putting other elements into a structure from the Materials Project or the Crystallography Open Database and relaxing it with the learned potential PET-OMat"}, "values": {"unscreened_plasma_energy_of_free_electrons_eV": 1.55, "least_unscreened_plasma_energy_over_polarisations_eV": 0.94, "polarisation_of_plasmon_and_onset": "in the direction in which the crystal conducts best", "lowest_plasmon_eV": 11.39, "interband_onset_eV": null, "reflectance_percent": {"450 nm": 32, "550 nm": 35, "633 nm": 34, "650 nm": 36}, "permittivity_at_633_nm": {"ε1": 4.2, "ε2": 7.9}, "interband_ε2": {"0.5 eV": 6.8, "0.75 eV": 13, "1 eV": 15, "1.25 eV": 13, "1.5 eV": 11, "2 eV": 7.8, "3 eV": 7.0, "5 eV": 3.6}, "colour_CIELAB": {"L*": 65, "a*": -1, "b*": 2, "C*": 2}, "sunlight_absorbed_by_an_opaque_piece_percent": 63, "daylight_through_a_10_nm_film_percent": 45, "width_of_hyperbolic_range_eV": 0.0, "absorption_of_a_small_sphere_in_water_um2_per_um3": {"400 to 700 nm": 19, "700 to 1350 nm": 6.8}, "mean_interband_ε2_from_800_to_2500_nm": 12}, "ground_state": {"method": "r²SCAN", "program": "dft", "energy_above_hull_meV_per_atom": 0, "magnetic_order": "none"}, "notes_on_the_results": {"notes": ["The free electrons' plasma energy is 1.55 eV (1.9 at 13° from c, 1.7 along b and 0.9 at 35° from a). The plasmon is given for light polarised in the direction in which the crystal conducts best. That polarisation's ε₁ first rises through zero at 0.32 eV, but with an ε₂ of 16 that is too damped to count as a plasmon. The lowest zero that is sharp, or has little loss, is the plasmon at 11.39 eV.", "Up to 8 eV, the mean ε₂ of the transitions between bands has local peaks of 15 at 1.0 eV and 4.0 at 6.4 eV. For light polarised in the direction in which the crystal conducts best, the ε₂ of the transitions between bands is already over 1 at 0.3 eV, the lowest energy that is looked at, so no onset is given. A clear window, in which it stays under 1 just above the plasmon, is looked for only where the plasmon lies under 5 eV.", "At 633 nm, by axis, ε is −0.75 + 5.0i along b, 5.3 + 11i nearly perpendicular to the ab plane and 7.9 + 7.5i at 8° from a. Depending on the polarisation, the reflectance runs from 25 to 43%, a contrast of 19 points by the unrounded values.", "Between 0.5 and 5 eV, a small sphere of it in water absorbs with its most prominent peak at 4.04 eV, where its cross-section for each volume is 52 μm² per μm³ and ε is −1.9 + 4.2i for the polarisation that absorbs most. The sphere's plasmon needs ε₁ near −3.5 and a small ε₂.", "From 2.32 eV to 4.29 eV, ε₁ is negative for one polarisation and positive for another, and that is the widest of several such stretches. But to count as hyperbolic it has to be larger in size than ε₂ in both, and no such range is 0.05 eV wide. Within that stretch it comes nearest at 4.04 eV, where ε is −1.9 + 4.2i at 34° from a and 1.7 + 2.6i along b."]}, "run_times": {"this_property": ["r²SCAN single point with independent-particle optics (12 atoms, 288 k-points, 95 empty bands): 7.2 min on 16 vCPUs (AMD EPYC)."]}}